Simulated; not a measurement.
{"formula": "La2Au3Al", "space_group": "Pmm2", "property": "Mössbauer parameters", "of": {"nucleus": "197Au"}, "method": {"name": "r²SCAN", "program": "dft", "known_error": "Those of linear gold(I) were 11 to 38% too small, and those of square-planar gold(III) up to 1.9 mm/s off, most of all where the measured one is near zero."}, "notes": ["Spin–orbit coupling is left out, which can move the gradients at and beside Au. In our tests it moved some heavy elements' by next to nothing, and Bi's in Bi₂Se₃ by over half.", "The line was fitted to shifts from −1.47 to +2.45 mm/s, so one outside that range may be further off."], "values": {"sites": {"Au1": {"isomer_shift_mm_per_s": null, "quadrupole_splitting_mm_per_s": 4.24, "Vzz_1e21_V_per_m2": 39.2, "asymmetry": 0.36, "Vzz_axis": "along a"}, "Au2": {"isomer_shift_mm_per_s": null, "quadrupole_splitting_mm_per_s": 4.81, "Vzz_1e21_V_per_m2": 44.3, "asymmetry": 0.37, "Vzz_axis": "along a"}, "Au3": {"isomer_shift_mm_per_s": null, "quadrupole_splitting_mm_per_s": 4.66, "Vzz_1e21_V_per_m2": 40.9, "asymmetry": 0.68, "Vzz_axis": "along a"}}}, "structure": {"cell": {"a": 3.825, "b": 4.624, "c": 8.198}, "sites": [["La", "1a", 0, 0, 0], ["La", "1b", 0, 0.5, 0.4784], ["Au", "1c", 0.5, 0, 0.331], ["Au", "1c", 0.5, 0, 0.6745], ["Au", "1d", 0.5, 0.5, 0.1308], ["Al", "1d", 0.5, 0.5, 0.8127]], "relaxed_in": "r²SCAN", "starting_structure": "a calculated one from the Open Quantum Materials Database"}, "ground_state": {"method": "r²SCAN", "program": "dft", "energy_above_hull_meV_per_atom": 8, "magnetic_order": "none"}, "notes_on_the_results": {"notes": ["The parameters are for atoms at rest. Velocities are for the γ ray of 77.3 keV. The splitting has the sign of eQVzz, for the ground level's tabulated quadrupole moment Q of +547 mb (Stone, IAEA, INDC(NDS)-0833, 2021). A site's number counts its element's sites in the structure's order.", "At Au1 the isomer shift comes out as +5.61 mm/s.", "At Au2 the isomer shift comes out as +5.13 mm/s.", "At Au3 the isomer shift comes out as +5.85 mm/s.", "By Löwdin's projections in the DFT code, Au1's d orbitals hold 9.63 electrons, and dxy + dx²−y² − (dxz + dyz)/2 − dz² is −0.02, with z along the axis of Vzz; Au2's d orbitals hold 9.60 electrons, and dxy + dx²−y² − (dxz + dyz)/2 − dz² is −0.06, with z along the axis of Vzz; Au3's d orbitals hold 9.60 electrons, and dxy + dx²−y² − (dxz + dyz)/2 − dz² is −0.03, with z along the axis of Vzz. These counts move charge from anions to cations, so they compare only between sites with like neighbours, and to about 0.03 electron. A positive imbalance makes Vzz more positive, but uneven p orbitals, which aren't counted, often outweigh it.", "The isomer shift is against a source in Pt, from the density at the nucleus by a straight line that is fitted to the measured shifts of 12 sites. It misses those by nearly a fifth of their range, so the shift isn't given as a value."]}, "run_times": {"this_property": ["r²SCAN single point with electric field gradients (6 atoms, 2,730 k-points): 3.4 min on 4 vCPUs (Intel Xeon).", "r²SCAN single point with electric field gradients on a coarser k-mesh as a check (6 atoms, 1,320 k-points): 2.3 min on 4 vCPUs (Intel Xeon).", "r²SCAN single point (6 atoms, 594 k-points): 52 s on 4 vCPUs (AMD EPYC).", "Together these used 26 vCPU-minutes."]}}